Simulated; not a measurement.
{"what": "Modifying a surface, as before an etch: added F, on bare Ag(100)", "coverage": "12 F atoms in the cell, which is 9.0 per nm², or 3/4 for each (1×1) cell of the unreconstructed face", "series": "The coverage changes, through 1, 4, 8, 12, 16, 24 and 32 in the cell.", "method": "Plane-wave PAW DFT in our DFT code, with a smooth cutoff centred on 570 eV, a Γ-centred 3×3 mesh, a dipole correction, and Gaussian smearing of 0.2 eV, extrapolated to zero. Slabs and gases were relaxed in r²SCAN+rVV10. RPBE and rev-vdW-DF2 are single points on the r²SCAN+rVV10 structures and lattice, and of those only rev-vdW-DF2 has dispersion. The cell keeps the untreated lattice, so a modified layer can be strained. Energies have no zero-point, thermal or spin–orbit terms, and none is a barrier. Each slab's energy had a search for lower electronic states, spin-polarised ones included. Each gas is the lowest of a few shapes, in each functional's own lowest spin, which needn't be the measured ground state.", "starting_surface": "Ag₈₀, over 132.9 Å². The slab was cut from the bulk crystal, with 5 atomic layers. The lowest 2 are held at the bulk's places.", "search": "Basin hopping with short anneals, on the learned potentials PET-MAD-XS and PET-MAD-S (1.6), which have no spin, tried 19,003 structures, with the added atoms on the surface, in its bonds and beneath it. From the lowest, 200 more were tried on another learned potential. The lowest structures on like materials and with other added elements were also tried here, first on a learned potential. The surface's own atoms could move, but none was added or lost. A structure didn't count if a molecule had come off, if two like added atoms had bonded, if one lay among the held atoms, or if it stood over 6 Å above the starting top. DFT calculated 21 of them and relaxed 18, with PET-MAD-S choosing the optimiser's steps. DFT ranked them without spin, apart from the few that had a search for lower states. The lowest in this cell needn't be the real surface's form, nor one that it can reach.", "known_errors": "This kind's check against measurements passed for structures, and missed for energies and levels. In r²SCAN+rVV10, 25 bond lengths of adatoms on metals, Si and Ge were off by a mean 1.3% (0.03 Å), and the commonest site was right in all 30 layers, though for I on Ni(100) the lowest structure was a rebuilt one, and not the measured overlayer. It overbound H, O, Cl and I on metals by a mean 12% of the bond to the free atom (0.41 eV in 14 cases, against a mark of 8%), and by 28% in the four with a halogen. On those 14, rev-vdW-DF2 erred by 12% and RPBE by 5%. They take the lowest calculated coverage, which can be below the measured one. In r²SCAN+rVV10, eight changes of a work function, ionisation energy or electron affinity were off by a mean 38% (0.51 eV, against a mark of 25%), and 11 of 12 measured signs were right. The largest error was 87% (2.6 eV), for O on diamond, where the search found a rebuilt layer that the real surface needn't have. Against nine measured enthalpies of reactions among main-group gases, the bare electronic energies were off by a mean 2% (0.16 eV) in r²SCAN+rVV10, 8% in RPBE, 5% in rev-vdW-DF2 and 2% in HSE06. Against four of tungsten's fluorides, which also lack spin–orbit coupling, r²SCAN+rVV10 overbound by a mean 7% (0.9 eV). Removal energies haven't been checked against measurements, and aren't etch rates. They can jump by several eV between coverages, with how well the hole heals. Of about 1,600 whose remaining atoms another calculation also reached, a fifth were over 10% lower with the rest in its lowest known form. RPBE's removal energies can be far below the others'. In one test each on Si, TiN and HfO₂, relaxing the slabs in RPBE at its own volume raised them by 1, 5 and 19% (up to 0.65 eV), which closed under a fifth of that difference. A second search, twice as hard and from another seed, ended over 0.05 eV a cell above or below the first in 3 of 78 plain overlayers, and in 33 of 76 rebuilt layers. Those 33 differed by a median 3% of the mean reaction energy (0.04 eV), and four by over 10%. On the same structures and one k-point, VASP differed from our DFT code by a mean 0.7% in both 173 reaction energies (0.01 eV) and 100 removal energies (0.03 eV).", "lowest_structure_in_r²SCAN+rVV10": "The added atoms lie on the surface, and break none of its back bonds.", "reaction_energies_eV (negative is downhill)": [{"reaction": "1/2 F₂(g) → F(surface)", "mean_from_the_starting_surface": {"r²SCAN+rVV10": -2.84, "RPBE": -2.07, "rev-vdW-DF2": -2.44}, "methods_on_its_sign": "they agree", "mean_from_8_to_12_in_the_cell": {"r²SCAN+rVV10": -2.55, "RPBE": -1.65, "rev-vdW-DF2": -2.13}}, {"reaction": "F(g) → F(surface)", "mean_from_the_starting_surface": {"r²SCAN+rVV10": -3.7, "RPBE": -3.05, "rev-vdW-DF2": -3.62}, "methods_on_its_sign": "they agree"}, {"reaction": "HF(g) → F(surface) + 1/2 H₂(g)", "mean_from_the_starting_surface": {"r²SCAN+rVV10": -0.03, "RPBE": 0.63, "rev-vdW-DF2": 0.27}, "methods_on_its_sign": "too near zero to tell"}], "taking_off_an_atom": {"about": "The energy to take one atom of the surface into the gas, alone or with ligands from within 5 Å. PET-MAD-S ranked up to 12 unlike atoms that have enough within that reach, mostly with only their own and the nearest others, and DFT relaxed what the easiest of those left behind. That had no further search, so each value is an upper bound on its reaction's energy in this cell. A lone atom was taken from a modified site. Bonds and moves are net changes, since a like atom can drop into the hole. Only these products were tried.", "from_this_surface": [{"leaves_as": "Ag(g)", "its_unpaired_electrons_in_r²SCAN+rVV10": 1, "energy_eV": {"r²SCAN+rVV10": 3.8, "RPBE": 2.17, "rev-vdW-DF2": 3.24}, "methods_on_the_sign": "they agree", "bonds_cut": {"Ag–Ag": 8, "Ag–F": 3}, "net_bonds_gained_by_the_rest": {"Ag–F": 1}, "atoms_tried": 1, "largest_move_of_the_rest_Å": 0.82}], "from_the_starting_surface": [{"leaves_as": "Ag(g)", "its_unpaired_electrons_in_r²SCAN+rVV10": 1, "energy_eV": {"r²SCAN+rVV10": 3.69, "RPBE": 2.36, "rev-vdW-DF2": 3.23}, "methods_on_the_sign": "they agree", "bonds_cut": {"Ag–Ag": 8}, "atoms_tried": 1, "largest_move_of_the_rest_Å": 0.04}]}, "the_modified_layer": {"about": "All in r²SCAN+rVV10, as means over each group. For the surface's own atoms, two numbers are the values before and after the modification. Bonds are judged by distance. A back bond joins two of the starting surface's atoms, other than H and terminal groups, and counts as broken once it's 25% longer or another atom has gone into it. ICOHP (more negative for a stronger covalent bond, and not a bond energy) and the bond order ICOBI come from our DFT code's own, still provisional projection, and compare only between bonds of the same elements. Bader's charges are left out where their basins are in doubt. Löwdin's depend on the projection, and show only trends.", "added_atoms": [{"atoms": "12 F, bonded to 4 Ag", "height_over_those_Å": 1.08, "Bader_charge_e": -0.7, "Löwdin_charge_e": -0.67, "F–Ag": {"length_Å": 2.334, "range_Å": [2.3, 2.35], "ICOHP_eV": -0.7, "ICOBI": 0.09}}], "lowest_and_highest_added_atom_over_the_starting_top_Å": [0.92, 1.18], "mean_distance_to_the_nearest_like_added_atom_Å": {"F": 2.89}, "the_surface's_atoms": [{"atoms": "16 Ag, bonded to 3 F of the added atoms", "rise_Å": 0.02, "Bader_charge_e": [-0.02, 0.47], "change_of_Löwdin_charge_e": 0.47, "back_bonds_an_atom": {"before": 8.0, "kept": 8.0}, "kept_back_bonds": {"to": "Ag", "length_Å": [2.87, 2.882], "ICOHP_eV": [-0.65, -0.54], "ICOBI": [0.105, 0.085]}}], "broken_back_bonds_in_the_cell": 0}, "levels_eV": {"work_function_before_and_after": {"r²SCAN+rVV10": [4.28, 6.97], "RPBE": [4.05, 6.62], "rev-vdW-DF2": [4.53, 7.08]}, "its_change": {"r²SCAN+rVV10": 2.69, "RPBE": 2.58, "rev-vdW-DF2": 2.55}}, "other_structures": {"others_that_r²SCAN+rVV10_relaxed_to_within_0.01_to_0.2_eV_a_cell": 11, "some_with_other_sites_or_bonds (which needn't be the next lowest)": [{"r²SCAN+rVV10_energy_above_this_one_eV_a_cell": 0.04, "added_atoms": "9 F bonded to 4 Ag; 3 F bonded to 4 Ag, with at least one of those over 0.6 Å above it. Broken bonds of the surface's own: 4."}, {"r²SCAN+rVV10_energy_above_this_one_eV_a_cell": 0.33, "added_atoms": "8 F bonded to 4 Ag; 4 F bonded to 4 Ag, with at least one of those over 0.6 Å above it. Broken bonds of the surface's own: 4."}]}, "structure": {"about": "Relaxed in r²SCAN+rVV10, in Cartesian Å, and without its 48 deepest atoms.", "cell": [[11.53, 0.0, 0.0], [0.0, 11.53, 0.0], [0.0, 0.0, 28.0]], "added": ["F 8.65 8.65 11.31", "F 5.77 11.53 11.31", "F 5.77 5.76 11.31", "F 0.00 5.76 11.31", "F 2.88 8.65 11.31", "F 2.88 2.88 11.31", "F 0.00 11.53 11.31", "F 8.65 2.88 11.31", "F 0.00 8.65 11.05", "F 5.77 8.65 11.05", "F 5.77 2.88 11.05", "F 11.53 2.88 11.05"], "others": ["Ag 10.03 4.38 10.15", "Ag 4.27 4.38 10.15", "Ag 10.03 10.14 10.15", "Ag 4.27 10.15 10.15", "Ag 7.26 7.15 10.15", "Ag 7.26 10.14 10.15", "Ag 7.26 1.38 10.15", "Ag 10.03 7.15 10.15", "Ag 10.03 1.38 10.15", "Ag 7.26 4.38 10.15", "Ag 1.50 1.38 10.15", "Ag 1.50 4.38 10.15", "Ag 4.27 1.38 10.15", "Ag 1.50 7.15 10.14", "Ag 1.50 10.14 10.14", "Ag 4.27 7.15 10.14", "Ag 8.65 2.88 8.12", "Ag 5.77 5.76 8.12", "Ag 0.00 11.53 8.12", "Ag 2.88 2.88 8.12", "Ag 5.77 11.53 8.12", "Ag 0.00 5.76 8.12", "Ag 2.88 8.65 8.12", "Ag 8.65 8.65 8.12", "Ag 8.65 5.77 8.10", "Ag 8.65 11.53 8.10", "Ag 2.88 5.76 8.10", "Ag 2.88 11.53 8.10", "Ag 11.53 2.88 8.10", "Ag 5.76 2.88 8.10", "Ag 5.77 8.65 8.10", "Ag 11.53 8.65 8.10"]}, "run_times": ["r²SCAN+rVV10 relaxation of the starting surface in our DFT code, with other functionals' single points (80 atoms): 1,541 s on 16 vCPUs (AMD EPYC).", "r²SCAN+rVV10 relaxations of a gas in our DFT code, with other functionals' single points, 5 runs (1 to 2 atoms): 29 to 1,851 s each on 8 vCPUs (AMD EPYC).", "relaxations with the treatment undone, on the learned potential PET-MAD-S (1.6): 21 s on 32 vCPUs (AMD EPYC 9755).", "r²SCAN+rVV10 relaxations of the surfaces that products leave behind, in our DFT code, with other functionals' single points, 2 runs (79 to 91 atoms): 835 to 1,841 s each on 32 vCPUs (AMD EPYC, AMD EPYC 9755).", "basin hopping on the learned potentials PET-MAD-XS and PET-MAD-S (1.6), 2 runs (92 atoms): 1,312 to 1,665 s each on 16 vCPUs (AMD EPYC, Intel Xeon).", "random changes to structures, with no calculation: 7 s on 4 vCPUs (AMD EPYC).", "relaxations with a learned potential, and not DFT, 4 runs (92 atoms): 1 to 8 s each on one shared H100.", "r²SCAN+rVV10 relaxations of a coverage's candidates in our DFT code, with other functionals' single points, 2 runs (92 atoms): 2,587 to 3,920 s each on 32 vCPUs (AMD EPYC, AMD EPYC 9755)."]}